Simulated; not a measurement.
{"formula": "TiNbAuGa", "space_group": "Pmmm", "property": "orbital make-up of the electronic states", "method": {"name": "r²SCAN, with Löwdin's projections of the states", "program": "our DFT code", "known_error": "In our tests on 61 crystals, our DFT code and VASP agreed within 0.05 eV on a centre and 1 point on a share nine times in ten, but another choice of orbitals often changes a share by 10 to 60% of itself, and typically moves a centre by 0.1 eV, or by 0.3 for an early metal's d and 0.7 for a metal's p."}, "notes": ["Our DFT code projects the states on free atoms' orbitals, made orthogonal by Löwdin's method, and our own script averages over energy, so counts and shares are approximate.", "A shell's centre is the mean energy of the middle 80% of its filled states, over all its element's atoms, and its marks are the means around their 10% and 90% points. Its count includes its share of the bonds, so a formally empty shell has one too.", "Energies are from the Fermi level, and states are counted down to −12 eV, or −17 for Ti 3d, Nb 4d, Ga 4s and Ga 4p. A shell may have gaps between its marks, so its centre is a mean and needn't be a level. Weight in a distant band can pull a mark far out, and the centre too.", "Densities of states are of both spins, and are converged to about 5%, except beside narrow peaks and in dips. Those at the Fermi level are averaged over about 0.1 eV, so beside a steep edge they take in its tail.", "The rest of the states lies in shells that aren't named, such as most elements' outer s, or in no orbital, as between the atoms. Most metals' empty p shells aren't projected on, so their neighbours' counts and shares take in part of that weight.", "These states are calculated without spin–orbit coupling, which would split Au 5d."], "caution": "The crystal's structure or ground state is in some doubt; see the notes after the results.", "structure": {"cell": {"a": 3.848, "b": 4.079, "c": 4.2}, "sites": [["Ti", "1a", 0, 0, 0], ["Nb", "1d", 0.5, 0, 0.5], ["Au", "1f", 0.5, 0.5, 0], ["Ga", "1g", 0, 0.5, 0.5]], "relaxed_in": "r²SCAN", "starting_structure": "a calculated one from the Alexandria database"}, "values": {"filled_shells": {"Ti 3d": {"electrons_per_atom": 2.8, "centre_eV": -1.72, "lower_mark_eV": -5.3, "upper_mark_eV": -0.3}, "Nb 4d": {"electrons_per_atom": 4.5, "centre_eV": -1.95, "lower_mark_eV": -5.8, "upper_mark_eV": -0.4}, "Au 5d": {"electrons_per_atom": 9.5, "centre_eV": -5.45, "lower_mark_eV": -6.2, "upper_mark_eV": -3.7}, "Ga 4s": {"electrons_per_atom": 1.2, "centre_eV": -7.03, "lower_mark_eV": -8.9, "upper_mark_eV": -2.7}, "Ga 4p": {"electrons_per_atom": 2.5, "centre_eV": -3.23, "lower_mark_eV": -6.4, "upper_mark_eV": -0.9}}, "states_at_the_fermi_level_per_eV_per_atom": 0.53, "mean_states_per_eV_per_atom_in_ranges_from_the_fermi_level": {"−1.5 to 0 eV": 0.83, "−0.3 to 0 eV": 0.59, "0 to 0.3 eV": 0.64, "0 to 1.5 eV": 0.62}, "shares_at_the_fermi_level_percent": {"Ti 3d": 38, "Nb 4d": 36, "Ga 4p": 10, "Au 5d": 7, "the rest": 9}, "states_at_the_fermi_level_per_eV_per_atom_of_its_element": {"Ti 3d": 0.81, "Nb 4d": 0.77, "Au 5d": 0.15, "Ga 4s": 0.005, "Ga 4p": 0.21}}, "ground_state": {"method": "r²SCAN", "program": "our DFT code", "energy_above_hull_meV_per_atom": 84, "magnetic_order": "antiferromagnetic"}, "notes_on_the_results": {"notes": ["Within 1.5 eV of the Fermi level the density of states, per eV and atom and averaged over about 0.1 eV, is highest (1.15) at −0.75 eV. It stays above half of that from −2.38 to −0.12 eV, which reaches beyond those 1.5 eV. Within 1.5 eV of the Fermi level it is lowest (0.40) at +0.75 eV.", "The remaining notes are on the crystal's structure and ground state.", "Only some starts reach its moments, and DFT often gives such a metal moments that the real one lacks, so this one's may not be real."]}, "run_times": {"this_property": ["Our DFT code, r²SCAN single point with density of states (8 atoms, 405 k-points, 2,304-point k-mesh for the density of states, spin-polarised): 57 s on 16 vCPUs (Intel Xeon)."]}}